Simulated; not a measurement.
{"formula": "Eu2FeSbO6", "space_group": "C2/m", "property": "magnetic ground state among collinear orders", "method": {"name": "r²SCAN+U (U = 2.5 eV on Fe)", "program": "dft", "known_error": "On oxides and halides with a U in our tests, it told rightly whether a magnet has a net moment or is an antiferromagnet in 158 of 184, missed measured ordered moments by 0.3 μB on average, and gave an order to 10 of 11 that really have none. Its competing phases and elements may have used any of our builds. Put on one zero, their energies agreed within 0.13 meV per atom in nine of ten, but about one magnetic run in fifty ended in another state."}, "notes": ["The moments are spins alone, and a site's is that within a sphere whose radius is about 0.4 of its atom's shortest bond.", "A label such as O1 counts that element's sites, in the structure's order.", "The values with spin–orbit coupling rest on a further run, with no atom moved and the spins started along c. All the others leave it out.", "The polarisation is averaged over about 0.1 eV.", "r²SCAN can make the volume of a compound of divalent Eu 5% too small. It also binds trivalent Eu too weakly, by about 0.6 eV for each Eu atom beyond its usual error, in our test against measurement.", "With a U, an order of the d orbitals can distort a crystal far more than it really does."], "caution": "Some of these results are doubtful; see the notes after them.", "structure": {"cell": {"a": 9.638, "b": 5.621, "c": 5.728, "beta": 125.47}, "sites": [["Eu", "4i", 0.2497, 0, 0.7361], ["Fe", "2a", 0, 0, 0], ["Sb", "2d", 0, 0.5, 0.5], ["O", "4i", 0.2566, 0, 0.1628], ["O", "8j", 0.0545, 0.2553, 0.3175]], "relaxed_in": "r²SCAN+U (U = 2.5 eV on Fe)", "starting_structure": "a calculated one from the Alexandria database"}, "values": {"magnetic_order": "ferrimagnetic", "kind_of_order_is_decided_in_this_method": false, "net_moment_μB_per_formula_unit": 9.0, "magnetisation_T": 0.83, "site_moments_μB": {"Eu": 6.39, "Fe": -3.5, "O1": -0.07, "O2": -0.06}, "spin_polarisation_at_fermi_level_percent": 100, "whole_band_gap_of_the_insulating_spin_eV": 2.93, "with_spin_orbit": {"sizes_of_spin_moments_μB": {"Eu": 6.36, "Fe": 3.49}, "net_spin_moment_μB_per_formula_unit": 8.96}, "without_it_on_the_same_k_points": {"sizes_of_spin_moments_μB": {"Eu": 6.39, "Fe": 3.5}, "net_spin_moment_μB_per_formula_unit": 9.0}, "list_of_orders_from_another_structure_or_filling": [{"order": "the ground state's order (spins opposed in none of the Fe–Fe pairs at 5.62 Å, none of the Eu–Eu pairs at 3.95 Å and all of the Eu–Fe pairs at 3.45 Å)", "energy_meV_per_magnetic_atom": -17.6}, {"order": "spins opposed in half of the Fe–Fe pairs at 5.62 Å, half of the Eu–Eu pairs at 3.95 Å and 3/4 of the Eu–Fe pairs at 3.45 Å", "energy_meV_per_magnetic_atom": -17.1}, {"order": "spins opposed in all of the Fe–Fe pairs at 5.62 Å, none of the Eu–Eu pairs at 3.95 Å and half of the Eu–Fe pairs at 3.45 Å", "energy_meV_per_magnetic_atom": -15.3}, {"order": "parallel spins", "energy_meV_per_magnetic_atom": 0}]}, "ground_state": {"method": "r²SCAN+U", "program": "dft", "energy_above_hull_meV_per_atom": 24}, "notes_on_the_results": {"notes": ["By their coarse meshes of k-points, the list's energies can be several meV off.", "The runs in the list of orders had another structure, spin state or filling of the orbitals than the ground state, so their energies don't measure the coupling of its spins.", "The crystal's relaxation began in space group Fm-3m with 10 atoms in the primitive cell, and didn't keep that symmetry.", "The crystal lies 24 meV per atom above another structure of this formula, one built by analogy in space group P2_1/c.", "Its Eu has a moment of about 6 μB, which marks it as trivalent, or nearly so. The real trivalent ion has no moment in its ground state, since its orbital moment, which is left out here, cancels its spin. r²SCAN+U also puts its one empty majority-spin 4f level at or just above the Fermi level, which closes any real gap or makes it far too narrow.", "The magnetic order is undecided, since the lowest states are too close to rank with confidence. One of them has opposed spins and no net moment, and the values are for another. Spins are opposed in all of the Eu–Fe pairs at 3.43 Å and in all at 3.51 Å.", "This is the lowest state found from 13 collinear starts. The list's distances and energies, per Eu or Fe atom, are from rougher runs with fewer k-points, on the structure to which parallel spins first relaxed. With the two compared states relaxed and with the full k-points, this state lies 13.5 meV per Eu or Fe atom below parallel spins. The list leaves out further states, from −15.2 up.", "Parallel spins gain 235 meV per Eu or Fe atom on leaving the crystal's symmetry, under which the electrons share a degenerate level's orbitals equally. That comes from filling some of those orbitals rather than others, together with the distortion, and mostly from the filling if the atoms hardly move. The comparison of the orders allows for it.", "The electrons with a U may settle in several states, and this is the lowest that a search found in this cell. The orbitals with a U have less symmetry than the starting structure, and the atoms were free to follow. A run that starts from free atoms' orbitals, with high parallel spins, ends instead in another metallic state. That lies 16 meV per atom above the lowest state that a search of the orbitals finds, with both on a starting guess that a learned potential had relaxed and DFT hadn't.", "It is a half-metal, with its gap in the minority spin. r²SCAN puts europium's filled 4f states too high, which often closes a gap, and then makes its magnetic order and spin polarisation unreliable. In that functional the crystal's electrons nearly fill whole bands, so the real one may well be a semiconductor."]}}